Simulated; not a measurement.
{"formula": "Cd2ZnO3", "space_group": "Imm2", "property": "point defect", "of": {"defect": "Zn vacancy"}, "method": {"name": "HSE06 supercell at one k-point, with the atoms held where r²SCAN left them after a search in PBEsol, and corrected for its size", "program": "VASP 6.6.1, with our DFT code for the band gap and the permittivities, and pydefect 0.10.1 for the correction"}, "notes": ["Charges from +4 to −2 were calculated, in a supercell of 54 atoms whose images lie 10.3 Å apart. There, at one mean-value k-point, away from Γ, VASP relaxed 51 defect structures with PBEsol, and then, with r²SCAN, the best at each charge that the defect held. A relaxation stops, often at its first step in the second functional, once it is predicted to gain under 4 meV more in the first or 8 meV in the second, and that gain is counted. One that runs out of steps may have up to 50 meV left. The size correction (after Kumagai and Oba) uses a static permittivity of 11.1 to 11.8 by axis, from our DFT code's perturbation theory with r²SCAN. That functional gives this crystal a direct gap of only 0.23 eV, so the permittivity is a rough one, from a coarse k-mesh that avoids the points of high symmetry.", "VASP then ran HSE06 on six of the defect's structures and on the perfect cell, with the atoms held. Those are the states that were stable in r²SCAN or might become so, and the hybrid hasn't tested any other charge. The valence-band top is the perfect cell's highest level, moved by r²SCAN's step from its k-point to the true top, and the gap of 1.3 eV is HSE06's by our DFT code.", "Only the nearest neighbours are listed, so longer bonds may be left out.", "The remaining notes are on the crystal's structure and ground state.", "The gap of an oxide of Zn, Cd, In or tetravalent Sn in r²SCAN is often half the real one."], "caution": "Some of these results are doubtful; see the notes after them.", "structure": {"cell": {"a": 3.42, "b": 10.414, "c": 4.924}, "sites": [["Cd", "4d", 0, 0.3369, 0], ["Zn", "2a", 0, 0, 0.0044], ["O", "2b", 0, 0.5, 0.7157], ["O", "4d", 0, 0.1548, 0.7773]], "relaxed_in": "r²SCAN", "starting_structure": "a calculated one from the Alexandria database"}, "values": {"host_band_gap_eV": 1.26, "stable_charges": [2, 0, -2], "transition_levels": [{"charges": "+2/0", "above_valence_band_eV": 0.6, "below_conduction_band_eV": 0.66}, {"charges": "0/-2", "above_valence_band_eV": 1.25, "below_conduction_band_eV": 0.01}]}, "ground_state": {"method": "r²SCAN", "program": "our DFT code", "energy_above_hull_meV_per_atom": 77, "magnetic_order": "none"}, "notes_on_the_results": {"notes": ["As the Fermi level rises through the gap, the defect's charge goes from +2 to 0, then −2. (+2/0) lies 0.60 eV above the valence-band top and 0.66 eV below the conduction-band bottom. It takes more than one electron at once (negative U), and there the charge +1 lies 0.11 eV higher. (0/−2) lies 1.25 eV above the valence-band top and 0.01 eV below the conduction-band bottom. It takes more than one electron at once (negative U), and there the charge −1 lies 0.11 eV higher.", "Counting from the valence-band top, the study from r²SCAN's energies, in the same gap, has (+2/0) at 0.44 eV; (0/−2) at 1.20 eV.", "At a charge of −2, its 4 nearest O (at first 1.96 to 2.00 Å away) move by 0.1 to 0.3 Å outwards. At a charge of 0, one O atom nearby moves 1.2 Å, and then has 1 O at 1.50 Å, while one other O atom moves 0.7 Å. At a charge of +2, one O atom nearby moves 2.3 Å, into the empty site, and then has 2 O at 1.48 Å.", "At a charge of +2, HSE06 leaves a force of 1.3 eV/Å, net of any in the perfect cell, on an atom, so that state might gain up to some tenths of an eV by relaxing.", "At a charge of 0 at least one starting structure didn't settle, or rearranged the whole cell, and is left out. At a charge of 0 or above, the vacancy's holes can bond the anions around it in many ways. So further starting structures brought those anions together, or moved one towards the empty site. The most promising new structures, if any, were also relaxed in r²SCAN, and count where it finds them clearly lower. A still lower one isn't ruled out. That near the conduction-band bottom, and at so high a charge, (0/−2) may not lie in the gap at all, given the error of the correction for the cell's size."], "on_the_method": {"known_error": "This sort of defect wasn't checked systematically, but donors' levels deeper than 0.1 eV were 0.3 eV from measured ones on average, and anion vacancies' 0.5 eV."}}, "run_times": {"this_property": ["Our DFT code, r²SCAN single point (6 atoms, 120 k-points): 5 s on 4 vCPUs (Intel Xeon 6975P-C).", "Our DFT code, HSE06 single point (6 atoms, 243 k-points): 35 s on 16 vCPUs (AMD EPYC).", "Our DFT code, r²SCAN single point with band energies (6 atoms, 243 k-points, bands at 4 k-points): 11 s on 4 vCPUs (Intel Xeon 6975P-C).", "Our DFT code, r²SCAN DFPT permittivity and Born charges with their ground state (6 atoms, 135 k-points): 6.2 min on 4 vCPUs (AMD EPYC 7R32).", "Our DFT code, r²SCAN DFPT Γ-point phonons with their ground state (6 atoms, 135 k-points): 12 min on 4 vCPUs (Intel Xeon 6975P-C).", "pydefect, finite-size charge corrections, 60 runs: 2 to 3 s each on 4 vCPUs, summing to 2.4 min.", "Its runs, timed or not, include those on the perfect crystal, and the semilocal search for the defect's structures."]}}